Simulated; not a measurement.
{"formula": "NaSn2F5", "space_group": "P4_2/nbc", "property": "refractive index and optical absorption", "method": {"name": "r²SCAN by independent particles, moved to HSE06's gap, without excitons, local fields, phonons or spin–orbit coupling", "program": "dft", "known_error": "In our tests on 54 crystals with direct gaps over 1.2 eV, it missed the refractive index measured below the gap by 3% on average, while Abbe numbers were about a quarter too high, and absorption near the edge was often only half the measured."}, "notes": ["The onsets rest on HSE06's gap, which is too narrow in such halides, and leave out excitons, which lower a real edge and so take back part of that error. In our tests on five, that gap lay from 1.5 eV under the measured edge of absorption to 0.3 above it.", "The remaining notes are on the crystal's structure and ground state.", "The gap of a halide in r²SCAN is typically 25 to 35% too narrow, by our tests."], "structure": {"origin_choice": 2, "cell": {"a": 9.021, "c": 13.536}, "sites": [["Na", "4a", 0.25, 0.25, 0], ["Na", "4c", 0.25, 0.25, 0.25], ["Sn", "16k", 0.0698, 0.5855, 0.1181], ["F", "8j", 0.5589, 0.5589, 0.25], ["F", "16k", 0.0376, 0.1179, 0.9507], ["F", "16k", 0.0988, 0.1569, 0.3636]], "relaxed_in": "r²SCAN", "starting_structure": "a measured one from the Crystallography Open Database"}, "values": {"refractive_index_at_long_wavelengths": 1.7, "electronic_permittivity": 2.9, "refractive_index_at_589_nm": 1.75, "refractive_index_at_589_nm_by_polarisation": {"across c": 1.73, "along c": 1.78}, "birefringence_at_long_wavelengths": 0.043, "birefringence_at_589_nm": 0.055, "abbe_number": 23, "onset_of_direct_absorption_at_1_per_μm_eV": 4.8, "onset_above_band_gap_eV": 0.33, "onset_of_direct_absorption_at_10_per_μm_eV": 5.06, "direct_absorption_at_589_nm_per_μm": 0, "efficiency_of_an_ideal_solar_cell_0.5_μm_thick_by_direct_absorption_percent": 0.0}, "ground_state": {"method": "r²SCAN", "program": "dft", "energy_above_hull_meV_per_atom": 0, "magnetic_order": "none"}, "notes_on_the_results": {"notes": ["Every transition is moved up by 0.62 eV, which makes the least direct gap 4.47 eV, as in HSE06. That is also its band gap.", "The transition across r²SCAN's least direct gap, at Γ, is forbidden or nearly so: its Kane energy 2|p|²/m is under 0.01 eV. The first transition at that point whose mean Kane energy is 1 eV or more lies 0.62 eV higher.", "Direct absorption that is under 1 per μm, but can still matter in a thick piece, begins at the least direct gap of 4.47 eV.", "The polarisations' onsets lie close together: their spread, from where one reaches 1 per μm to where all do, is 0.06 eV.", "Up to 11 eV, the mean ε₂, smoothed by 0.1 eV, has peaks of 4.9 at 5.6 eV, 4.1 at 6.2 eV and 2.4 at 8.3 eV."]}, "run_times": {"this_property": ["HSE06 single point with band energies (64 atoms, 4 k-points, bands at 3 k-points): 53 s on 32 vCPUs (Intel Xeon).", "r²SCAN single point with independent-particle optics (64 atoms, 18 k-points, 507 bands, k·p interpolation between the k-points): 2.0 min on 16 vCPUs (Intel Xeon).", "r²SCAN single point with independent-particle optics (64 atoms, 18 k-points, 1 k-point for the optics, 120 empty bands): 48 s on 16 vCPUs (Intel Xeon).", "Together these used 73 vCPU-minutes."]}}